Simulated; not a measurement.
{"formula": "Au4In2AlSn3", "space_group": "P3m1", "property": "Mössbauer parameters", "of": {"nucleus": "119Sn"}, "method": {"name": "r²SCAN", "program": "dft", "known_error": "In our tests its isomer shifts missed 27 measured ones by 0.12 mm/s on average, and its splittings were typically a quarter off, and too large for tin(II)."}, "notes": ["The parameters are for atoms at rest. Velocities are for the γ ray of 23.87 keV. The splitting has the sign of eQVzz, for the excited level's tabulated quadrupole moment Q of −132 mb (Stone, IAEA, INDC(NDS)-0833, 2021). A site's number counts its element's sites in the structure's order.", "The isomer shift is against CaSnO₃ or SnO₂, from the density at the nucleus by a straight line that is fitted to the measured shifts of 27 sites. How well it ranks similar crystals hasn't been tested.", "Spin–orbit coupling is left out, which can move the gradients at and beside Au, In and Sn. In our tests it moved some heavy elements' by next to nothing, and Bi's in Bi₂Se₃ by over half."], "structure": {"cell": {"a": 4.467, "c": 13.203}, "sites": [["Au", "1a", 0, 0, 0], ["Au", "1a", 0, 0, 0.2193], ["Au", "1b", "1/3", "2/3", 0.4894], ["Au", "1b", "1/3", "2/3", 0.7047], ["In", "1a", 0, 0, 0.7787], ["In", "1b", "1/3", "2/3", 0.2863], ["Al", "1a", 0, 0, 0.4228], ["Sn", "1b", "1/3", "2/3", 0.9216], ["Sn", "1c", "2/3", "1/3", 0.1123], ["Sn", "1c", "2/3", "1/3", 0.5878]], "relaxed_in": "r²SCAN", "starting_structure": "a calculated one, made by putting other elements into a structure from the Materials Project or the Crystallography Open Database and relaxing it with the learned potential PET-OMat"}, "values": {"sites": {"Sn1": {"isomer_shift_mm_per_s": 2.32, "quadrupole_splitting_mm_per_s": -0.33, "Vzz_1e21_V_per_m2": 3.92, "asymmetry": 0, "Vzz_axis": "along c (towards a neighbouring Au)"}, "Sn2": {"isomer_shift_mm_per_s": 2.48, "quadrupole_splitting_mm_per_s": -0.59, "Vzz_1e21_V_per_m2": 7.08, "asymmetry": 0, "Vzz_axis": "along c"}, "Sn3": {"isomer_shift_mm_per_s": 2.33, "quadrupole_splitting_mm_per_s": -0.59, "Vzz_1e21_V_per_m2": 7.12, "asymmetry": 0, "Vzz_axis": "along c"}}, "mean_isomer_shift_mm_per_s": 2.38}, "ground_state": {"method": "r²SCAN", "program": "dft", "energy_above_hull_meV_per_atom": 39, "magnetic_order": "none"}, "notes_on_the_results": {"notes": ["By Löwdin's projections, Sn1's valence shell holds 1.57 s and 2.60 p electrons, of which the p orbital along the axis of Vzz holds 0.85 electrons, and the two across it 0.88 each on average; Sn2's valence shell holds 1.66 s and 2.62 p electrons, of which the p orbital along the axis of Vzz holds 0.78 electrons, and the two across it 0.92 each on average; Sn3's valence shell holds 1.61 s and 2.66 p electrons, of which the p orbital along the axis of Vzz holds 0.80 electrons, and the two across it 0.93 each on average. These counts move charge from anions to cations, so they compare only between sites with like neighbours, and to about 0.03 electron. In our tests an imbalance of under 0.2 electron followed the gradient poorly. In a few test crystals an s electron was worth about +3.6 mm/s of shift, and a p electron −0.4."]}, "run_times": {"this_property": ["r²SCAN single point with electric field gradients, 2 runs (10 atoms): 16 s (980 k-points) and 29 s (1,944 k-points) on 16 vCPUs (AMD EPYC).", "r²SCAN single point (10 atoms, 484 k-points): 47 s on 4 vCPUs (AMD EPYC).", "Together these used 15 vCPU-minutes."]}}